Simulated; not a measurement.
{"formula": "Co2FeAl", "space_group": "P4/mmm", "property": "plasma frequency and Fermi velocity", "method": {"name": "r²SCAN", "program": "The DFT code and BoltzTraP2 26.3.1", "known_error": "In our tests on 28 metals, its plasma frequencies missed the measured ones by 13% in the median and were mostly too high, most of all in the magnets Fe and FeSn, at 1.7 and 2.6 times the measured."}, "notes": ["BoltzTraP2 interpolated the bands from 392 irreducible k-points. The sums over the Fermi surface are at 300 K, without spin–orbit coupling. The plasma frequency is Drude's, unscreened. All electrons are taken to have one mean free path λ, which isn't calculated. Correlations that make electrons heavier are left out.", "These are the figures of the magnetic order that is given, and can change much with that order.", "The remaining notes are on the crystal's structure and ground state.", "r²SCAN puts the magnetic metals Cr, Fe and Co too low in energy beside many of their compounds, so one that has been made can seem unstable, most of all where that element is among its competing phases.", "r²SCAN can give a metal moments that are too large, or that the real one lacks, and can choose the wrong order."], "structure": {"cell": {"a": 3.983, "c": 2.865}, "sites": [["Co", "2e", 0, 0.5, 0.5], ["Fe", "1a", 0, 0, 0], ["Al", "1c", 0.5, 0.5, 0]], "relaxed_in": "r²SCAN", "starting_structure": "a calculated one from the Open Quantum Materials Database"}, "values": {"plasma_frequency_eV": 4.58, "rms_fermi_velocity_1e5_m_per_s": 6.74, "resistivity_times_mean_free_path_1e-16_ohm_m2": 16.6, "lowest_plasma_frequency_eV": 4.54, "highest_plasma_frequency_eV": 4.66, "resistivity_times_mean_free_path_along_best_axis_1e-16_ohm_m2": 16.5, "resistivity_times_mean_free_path_along_worst_axis_1e-16_ohm_m2": 16.6, "spin_polarisation_of_current_percent": 99}, "ground_state": {"method": "r²SCAN", "program": "dft", "energy_above_hull_meV_per_atom": 31, "magnetic_order": "ferromagnetic"}, "notes_on_the_results": {"notes": ["The plasma frequency is 4.54 eV in the ab plane and 4.66 along c, with a root mean square of 4.58.", "The resistivity times λ is 16.6 × 10⁻¹⁶ Ω m² in the ab plane and 16.5 along c, with a harmonic mean of 16.6.", "The mean plasma frequency is 4.57 eV for the majority spin and 0.28 eV for the minority spin, which add in squares. In these sums the two spins have 0.18 and 0.02 states per eV and atom, with root-mean-square velocities of 7.02 and 1.44 × 10⁵ m/s. With one relaxation time, the current's spin polarisation is 99%, in favour of the majority spin.", "The remaining notes are on the crystal's structure and ground state.", "The crystal lies 31 meV per atom above another structure of this formula, one from the Materials Project in space group Fm-3m."]}, "run_times": {"this_property": ["r²SCAN single point with band energies, 3 runs (4 atoms, 4,608 k-points, spin-polarised): from 6 s (bands at 320 k-points) to 11 s (bands at 392 k-points) on 16 vCPUs (AMD EPYC), summing to 28 s.", "BoltzTraP2, band interpolation and Boltzmann transport, 2 runs (4 atoms, 11 bands): 19 s (392 irreducible k-points) and 20 s (164 irreducible k-points) on 4 vCPUs (Intel Xeon).", "Together these used 10 vCPU-minutes."]}}